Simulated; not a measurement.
{"material": "amorphous SiO₂/largely crystalline HfO₂ with an oxide layer of Cs, at 3.6×10¹⁴ cations/cm²", "family": "thinner and thicker dipole layers between amorphous silica and largely crystalline hafnia", "design": {"dopant": "Cs", "codopant": null, "share": 50, "cations": 4}, "added_cations_1e14_per_cm2": {"Cs": 3.63}, "method": "Learned potentials made this structure. NEP89 quenched the two films, and PET-MAD relaxed them, and then, with every mass set to 25 u, melted the middle of the stack at 5000 K, held it at 3200 K for 4.5 ps, cooled it to 1400 K in 9 ps and then to 100 K, and relaxed it. r²SCAN at 500 eV (PAW, Γ point, dipole correction) then relaxed it for up to 12 steps, towards 0.12 eV/Å. Atoms tagged 0 stayed where the potentials put them, and those tagged 2 moved as one body. The undoped stacks' and crystalline oxides' values were calculated beforehand in the DFT code, with the same PAW files. A threshold shift is the vacuum step of a blank, which is the same stack with a layer of HfO₂, less this stack's. The blank's layer has as many cations as this one. What HSE06 adds to the blank is taken from a blank with eight. No cell was tested for whether bonds still join the silica to the hafnia.", "check_against_measurements": "At this dose the method failed its check. With La, Al and Y, mean shifts from the blank were 0.165 V off, where predicting no shift gives 0.166, though the three came out in the measured order. From the stack with no layer, which wasn't the check's zero, they were 0.05 V off. The measured values were interpolated or scaled from other doses, and the other elements and quantities are unchecked at this one. No measured shift was compared for Cs.", "limits": "There is no silicon channel, gate metal or fixed charge, and the layer was put at the interface by hand. The potentials have no explicit long-range electrostatics. PET-MAD's energies favour large dipoles more than r²SCAN's do, so it probably exaggerates differences between layers. The slab's free faces can set its gap. The melt's height is fixed by an assumed volume for each oxide, which the added thickness mostly repeats.", "note": "This is one small glass. Its step scatters from glass to glass by 0.6 to 1.2 V, depending on the layer, so only the mean of many is a prediction. A state's shares are as the DFT code divides it among the atoms, and another division would give other shares.", "zero_of_the_shifts": "The blank only adds HfO₂ to HfO₂, which should shift nothing, yet its vacuum step lies 0.21 ± 0.05 V from that of the stack with no layer, for an unknown cause. So the zero of these shifts is unsure by about that much, and those from the blank were mostly more negative than the measured ones.", "threshold_shift_of_all_cells_V": {"mean": -1.535, "standard_error": 0.116, "cells": 126, "mean_from_the_stack_with_no_layer": -1.317}, "r2SCAN": {"vacuum_step_hafnia_less_silica_eV": -0.934, "slab_gap_eV": 4.087, "highest_filled_state_shares": {"O": 0.93, "Si": 0.05, "Hf": 0.0, "Cs": 0.02}, "lowest_empty_state_shares": {"O": 0.39, "Si": 0.0, "Hf": 0.61, "Cs": 0.0}, "threshold_shift_V": -1.312, "largest_force_left_eV_per_angstrom": 0.079, "dopants": {"Cs": {"effective_coordination_number": 6.82, "oxygen_bond_angstrom": 3.171, "share_of_its_oxygens_on_Si": 0.64, "share_of_its_oxygens_on_Hf": 0.45}}, "Si_O_Si_bridges": 46, "oxygens_on_one_Si": 4, "O_O_bonds": 0}, "structure_from_the_learned_potentials": {"cell_angstrom": [10.5, 10.5, 29.0], "elements": "O O O O Si Si O Si Si Si Si O O Si O O O O Si O O O Si O O O Si Si O Si Si Si Si O O O O Si O O O Si O Si O O O O Si O O O O O O Si Si O Si O O O O O Si O O O O Si O O Hf O O O O O O O O O O O O O O Hf O Hf O Hf O O Hf O O O O O Hf Hf O Hf O O O O O Hf O Hf Hf Hf O Hf O Hf O Hf O O O O O O Hf Hf Hf O Hf O O O Hf Hf Hf O O O O Hf Hf O O Cs Cs O Cs Cs", "tags": "111001101011111101001001001001000101011101111011100000110100111010100101112111121122211222112212121121212222222112221212121211122212112121121112111111", "positions_angstrom": [[1.315, 2.739, 9.821], [0.789, 7.056, 13.796], [1.321, 4.498, 14.057], [1.158, 9.436, 7.475], [10.282, 9.322, 8.281], [8.075, 6.444, 12.157], [4.439, 0.633, 14.399], [3.871, 9.848, 6.789], [1.029, 3.838, 12.652], [7.702, 5.45, 6.741], [3.789, 0.15, 9.704], [4.44, 6.863, 11.219], [1.39, 4.838, 11.407], [0.492, 7.624, 12.306], [4.272, 8.917, 13.006], [10.003, 3.339, 12.543], [6.388, 6.367, 6.542], [0.044, 1.009, 11.334], [8.786, 3.986, 9.134], [4.925, 8.612, 6.619], [10.198, 4.712, 9.376], [4.45, 1.598, 9.111], [5.206, 7.167, 7.302], [8.224, 10.407, 11.323], [5.641, 7.363, 8.867], [8.546, 9.056, 5.701], [3.653, 8.222, 11.628], [4.771, 2.083, 7.598], [7.656, 3.997, 6.006], [1.174, 4.354, 9.865], [1.164, 9.407, 5.863], [3.706, 4.853, 8.198], [9.131, 0.048, 6.104], [4.863, 4.99, 9.421], [3.899, 6.18, 7.262], [8.2, 3.408, 10.507], [9.299, 10.493, 7.734], [8.463, 3.44, 12.107], [6.78, 10.183, 13.574], [7.701, 7.368, 13.353], [9.624, 7.906, 7.821], [9.819, 10.085, 11.229], [2.016, 7.914, 11.641], [7.15, 0.646, 12.287], [4.227, 9.347, 10.582], [0.422, 7.996, 5.455], [2.533, 0.598, 10.61], [7.002, 6.309, 10.867], [5.542, 6.352, 10.126], [3.931, 3.467, 7.366], [6.352, 2.299, 7.465], [4.395, 0.877, 6.554], [0.125, 0.099, 5.398], [2.744, 9.601, 5.604], [7.678, 2.134, 12.686], [1.47, 1.686, 11.034], [9.46, 7.758, 6.185], [10.342, 9.138, 12.433], [7.792, 2.586, 6.812], [8.871, 6.288, 5.965], [7.957, 4.841, 12.706], [5.541, 0.717, 11.881], [9.712, 6.741, 11.681], [8.246, 1.367, 5.822], [5.13, 10.282, 13.247], [8.867, 2.793, 8.023], [1.926, 2.493, 12.377], [2.251, 5.004, 8.896], [7.91, 5.144, 8.346], [1.912, 6.01, 14.47], [3.472, 9.816, 8.377], [10.311, 9.369, 9.875], [2.286, 2.328, 17.991], [3.202, 7.902, 17.902], [1.472, 9.547, 23.6], [5.678, 9.276, 19.45], [3.373, 6.214, 13.989], [8.716, 4.045, 17.711], [5.372, 6.139, 18.847], [6.714, 6.048, 23.602], [3.112, 9.523, 19.992], [2.801, 4.383, 18.11], [1.786, 7.796, 21.783], [9.53, 9.552, 23.55], [9.526, 6.056, 23.557], [3.462, 0.398, 17.879], [0.477, 2.772, 19.2], [5.567, 0.799, 23.171], [4.317, 4.306, 21.59], [8.159, 6.052, 22.08], [8.38, 9.579, 19.959], [1.807, 9.515, 18.37], [4.317, 0.799, 21.584], [7.042, 4.301, 21.787], [4.44, 7.687, 19.492], [7.041, 0.8, 21.786], [3.037, 6.17, 19.978], [4.273, 6.059, 23.548], [8.482, 6.094, 19.985], [1.591, 6.034, 16.057], [5.571, 4.3, 23.174], [4.547, 0.54, 19.572], [7.041, 7.801, 21.789], [4.374, 4.489, 19.428], [1.79, 0.799, 21.782], [9.569, 0.8, 21.596], [9.528, 2.55, 23.551], [6.716, 9.551, 23.602], [1.787, 4.303, 21.777], [2.905, 9.548, 22.066], [4.274, 9.551, 23.539], [9.891, 0.951, 19.404], [9.571, 7.814, 19.346], [0.324, 0.798, 23.177], [9.568, 4.303, 21.597], [5.566, 7.8, 23.175], [8.564, 0.811, 17.862], [0.325, 4.299, 23.178], [0.615, 7.996, 17.832], [0.322, 7.797, 23.181], [0.374, 9.629, 19.747], [1.471, 6.045, 23.601], [8.344, 8.123, 17.793], [1.471, 2.552, 23.594], [6.425, 2.378, 16.135], [3.397, 2.377, 19.76], [4.961, 1.067, 16.294], [2.907, 6.05, 22.069], [8.157, 9.55, 22.078], [4.274, 2.551, 23.538], [9.566, 4.352, 19.46], [6.715, 2.55, 23.598], [6.015, 1.065, 18.413], [6.078, 9.834, 16.517], [8.159, 2.55, 22.077], [7.218, 9.73, 18.155], [2.906, 2.552, 22.064], [5.946, 3.553, 18.901], [8.441, 2.509, 19.932], [9.569, 7.797, 21.596], [0.327, 5.878, 19.084], [1.914, 6.274, 17.968], [7.34, 2.63, 17.896], [4.316, 7.799, 21.586], [0.91, 0.74, 17.785], [5.516, 7.245, 15.408], [9.048, 5.873, 15.601], [3.394, 2.395, 16.388], [4.702, 3.686, 13.456], [9.302, 9.748, 15.172]]}, "structure_after_r2SCAN": {"cell_angstrom": [10.5, 10.5, 29.0], "elements": "O O O O Si Si O Si Si Si Si O O Si O O O O Si O O O Si O O O Si Si O Si Si Si Si O O O O Si O O O Si O Si O O O O Si O O O O O O Si Si O Si O O O O O Si O O O O Si O O Hf O O O O O O O O O O O O O O Hf O Hf O Hf O O Hf O O O O O Hf Hf O Hf O O O O O Hf O Hf Hf Hf O Hf O Hf O Hf O O O O O O Hf Hf Hf O Hf O O O Hf Hf Hf O O O O Hf Hf O O Cs Cs O Cs Cs", "tags": "111001101011111101001001001001000101011101111011100000110100111010100101112111121122211222112212121121212222222112221212121211122212112121121112111111", "positions_angstrom": [[1.323, 2.752, 9.84], [0.754, 7.095, 13.808], [1.327, 4.55, 14.071], [1.158, 9.436, 7.475], [10.282, 9.322, 8.281], [8.066, 6.475, 12.154], [4.373, 0.736, 14.429], [3.871, 9.848, 6.789], [1.034, 3.872, 12.672], [7.702, 5.45, 6.741], [3.78, 0.161, 9.704], [4.442, 6.905, 11.245], [1.393, 4.857, 11.414], [0.481, 7.659, 12.318], [4.251, 8.997, 13.031], [10.005, 3.378, 12.565], [6.388, 6.367, 6.542], [0.035, 1.03, 11.337], [8.786, 3.986, 9.134], [4.925, 8.612, 6.619], [10.199, 4.712, 9.377], [4.45, 1.598, 9.111], [5.206, 7.167, 7.302], [8.203, 10.432, 11.369], [5.641, 7.363, 8.867], [8.546, 9.056, 5.701], [3.656, 8.271, 11.657], [4.771, 2.083, 7.598], [7.656, 3.997, 6.006], [1.176, 4.365, 9.874], [1.164, 9.407, 5.863], [3.706, 4.853, 8.198], [9.131, 0.048, 6.104], [4.847, 5.009, 9.433], [3.899, 6.18, 7.262], [8.21, 3.414, 10.515], [9.299, 10.493, 7.734], [8.466, 3.467, 12.117], [6.741, 10.25, 13.638], [7.679, 7.398, 13.348], [9.624, 7.906, 7.821], [9.799, 10.109, 11.241], [2.015, 7.954, 11.667], [7.132, 0.682, 12.332], [4.24, 9.376, 10.591], [0.422, 7.996, 5.455], [2.524, 0.61, 10.613], [6.992, 6.324, 10.867], [5.528, 6.373, 10.14], [3.931, 3.467, 7.366], [6.352, 2.299, 7.465], [4.395, 0.877, 6.554], [0.125, 0.099, 5.398], [2.744, 9.601, 5.604], [7.687, 2.166, 12.717], [1.468, 1.701, 11.054], [9.46, 7.758, 6.185], [10.326, 9.169, 12.447], [7.792, 2.586, 6.812], [8.871, 6.288, 5.965], [7.954, 4.872, 12.698], [5.527, 0.778, 11.924], [9.704, 6.774, 11.684], [8.246, 1.367, 5.822], [5.092, 10.372, 13.304], [8.867, 2.793, 8.023], [1.915, 2.513, 12.4], [2.251, 5.004, 8.896], [7.91, 5.144, 8.346], [1.856, 6.072, 14.544], [3.472, 9.816, 8.377], [10.282, 9.389, 9.88], [2.056, 2.479, 18.064], [2.964, 8.061, 17.99], [1.233, 9.712, 23.691], [5.436, 9.433, 19.531], [3.338, 6.304, 14.138], [8.459, 4.208, 17.797], [5.134, 6.301, 18.969], [6.476, 6.214, 23.693], [2.873, 9.687, 20.084], [2.58, 4.529, 18.188], [1.548, 7.962, 21.874], [9.291, 9.717, 23.641], [9.288, 6.221, 23.648], [3.231, 0.541, 17.967], [0.232, 2.932, 19.28], [5.328, 0.964, 23.262], [4.078, 4.471, 21.681], [7.92, 6.218, 22.171], [8.143, 9.747, 20.036], [1.568, 9.669, 18.464], [4.078, 0.964, 21.676], [6.804, 4.466, 21.878], [4.195, 7.851, 19.586], [6.803, 0.966, 21.877], [2.777, 6.336, 20.052], [4.034, 6.224, 23.639], [8.259, 6.262, 20.073], [1.435, 6.126, 16.109], [5.332, 4.466, 23.265], [4.305, 0.696, 19.661], [6.802, 7.966, 21.88], [4.13, 4.645, 19.525], [1.551, 0.964, 21.874], [9.33, 0.966, 21.687], [9.29, 2.716, 23.642], [6.477, 9.716, 23.693], [1.549, 4.468, 21.868], [2.666, 9.714, 22.157], [4.035, 9.717, 23.63], [9.648, 1.102, 19.485], [9.329, 7.956, 19.416], [0.086, 0.964, 23.268], [9.329, 4.468, 21.688], [5.328, 7.965, 23.266], [8.33, 0.967, 17.936], [0.086, 4.465, 23.269], [0.386, 8.142, 17.908], [0.083, 7.963, 23.272], [0.138, 9.776, 19.834], [1.232, 6.211, 23.692], [8.105, 8.271, 17.87], [1.233, 2.718, 23.685], [6.181, 2.532, 16.223], [3.159, 2.53, 19.84], [4.738, 1.196, 16.376], [2.669, 6.216, 22.16], [7.918, 9.716, 22.17], [4.035, 2.716, 23.63], [9.324, 4.505, 19.545], [6.477, 2.715, 23.689], [5.779, 1.216, 18.498], [5.828, 9.953, 16.608], [7.92, 2.715, 22.168], [6.984, 9.887, 18.242], [2.667, 2.717, 22.155], [5.685, 3.706, 18.979], [8.195, 2.663, 20.012], [9.331, 7.963, 21.687], [0.081, 6.009, 19.107], [1.696, 6.421, 18.039], [7.096, 2.78, 17.991], [4.077, 7.964, 21.678], [0.672, 0.894, 17.887], [5.51, 7.295, 15.528], [8.971, 5.815, 15.571], [3.148, 2.499, 16.44], [4.698, 3.806, 13.531], [9.241, 9.691, 15.283]]}, "run_times": ["melt and quench of 2 cells with the learned potential PET-MAD, 64 runs (150 atoms): 2,106 to 4,467 s each on 4 vCPUs (AMD EPYC, Intel Xeon).", "r²SCAN relaxation, 127 runs (150 atoms): 109 to 1,030 s each on 16 vCPUs (AMD EPYC, Intel Xeon).", "HSE06 single point, 4 runs (150 atoms): 405 to 669 s each on 16 vCPUs (AMD EPYC, Intel Xeon)."]}